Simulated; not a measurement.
{"formula": "Y2GeNbN5", "space_group": "Cmc2_1", "property": "elastic stiffness", "method": {"name": "r²SCAN, from the stresses under small strains with the atoms relaxed, at 0 K", "program": "dft", "known_error": "In our tests of r²SCAN on semiconductors and insulators without moments, the bulk modulus was typically 6% from the measured one (167 crystals), and the shear modulus 4%, mostly too high (57)."}, "caution": "Some of these results are doubtful; see the notes after them.", "structure": {"cell": {"a": 3.164, "b": 13.64, "c": 10.087}, "sites": [["Y", "4a", 0, 0.1174, 0], ["Y", "4a", 0, 0.1293, 0.4321], ["Ge", "4a", 0, 0.491, 0.2377], ["Nb", "4a", 0, 0.2259, 0.7073], ["N", "4a", 0, 0.057, 0.6644], ["N", "4a", 0, 0.2855, 0.0688], ["N", "4a", 0, 0.2965, 0.3428], ["N", "4a", 0, 0.3704, 0.7026], ["N", "4a", 0, 0.4995, 0.4202]], "relaxed_in": "r²SCAN", "starting_structure": "a calculated one from the Alexandria database"}, "values": {"bulk_modulus_GPa": null, "shear_modulus_GPa": null, "young_modulus_GPa": null, "poisson_ratio": null, "elastically_stable": null, "elastic_constants_GPa": null, "density_g_per_cm3": 6.31}, "ground_state": {"method": "r²SCAN", "program": "dft", "energy_above_hull_meV_per_atom": 4, "magnetic_order": "none"}, "notes_on_the_results": {"notes": ["A strain of about 1% moves atoms by up to 0.23 Å, too far for the stresses to be taken as linear in it, so there are no reliable elastic constants. The crystal is very soft along that motion, or unstable. Atoms of the site Nb move furthest, one of them roughly along a, under the strain ε₃ = +1%, ε₆ = −1.5% (x along a and y in the plane of a and b).", "A linear fit to the stresses all the same gives, in GPa, C₁₁ = 473, C₁₂ = 97.7, C₁₃ = 65.2, C₂₂ = 358, C₂₃ = 111, C₃₃ = 255, C₄₄ = 119, C₅₅ = 102, C₆₆ = 77.1 (atoms relaxed under strains of about 1%, x along a and y in the plane of a and b). Hill's mean of those gives a bulk modulus of 177 GPa and a shear modulus of 109 GPa. These numbers may be far off, and don't count as results.", "The remaining notes are on the crystal's structure and ground state.", "At its size, the gap in r²SCAN is typically 20 to 40% too narrow, by our tests, and can be under half the real one."]}, "run_times": {"this_property": ["r²SCAN relaxation in a fixed cell for the elastic constants, 6 runs (18 atoms, 240 k-points): from 52 s (6 steps) to 2.9 min (9 steps) on 16 vCPUs, summing to 9.8 min."]}}